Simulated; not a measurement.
{"formula": "FeCo2Ga4", "space_group": "I4/mmm", "property": "optical response and colour of a metal", "method": {"name": "r²SCAN", "program": "dft", "known_error": "In our tests on 21 metals, its reflectance near 633 nm missed the measured one by 4 percentage points in the median, but by 19 to 28 in copper, TiN and AuAl₂, and in an earlier test by 38 in VN."}, "notes": ["The spectrum is that of independent particles, without local fields or spin–orbit coupling. The free electrons' damping isn't calculated, but taken as 0.1 eV. The transitions between bands are smeared by 0.1 eV, and their lifetimes, which would smooth peaks and dips, are left out.", "A reflectance is a flat surface's at normal incidence, and the colour is that of its mirror reflection in daylight. They and ε are means over polarisations. The film is free-standing and has that mean ε, and the sunlight is AM1.5G. The sphere is far smaller than the wavelength, and a value for a range is a mean over photon energy.", "These are the figures of the magnetic order that is given, and can change much with that order. The plasma energy and colour can be far off if the moments are false.", "The lowest plasmon is taken as the first energy at which ε₁ rises through zero with an ε₂ under 2, or under 5 if that zero is sharp. The strongest peak of energy loss can lie far higher. Over 8 eV ε₁ often grazes zero, so the plasmon can be many eV wide, and another zero could have counted. Its energy hasn't been tested against measurement.", "The remaining notes are on the crystal's structure and ground state.", "r²SCAN puts the magnetic metals Cr, Fe and Co too low in energy beside many of their compounds, so one that has been made can seem unstable, most of all where that element is among its competing phases.", "r²SCAN can give a metal moments that are too large, or that the real one lacks, and can choose the wrong order."], "values": {"unscreened_plasma_energy_of_free_electrons_eV": 2.94, "least_unscreened_plasma_energy_over_polarisations_eV": 2.83, "polarisation_of_plasmon_and_onset": "none, as they are those of the mean ε", "lowest_plasmon_eV": 16.35, "interband_onset_eV": null, "reflectance_percent": {"450 nm": 47, "550 nm": 47, "633 nm": 53, "650 nm": 54}, "permittivity_at_633_nm": {"ε1": -1.8, "ε2": 16}, "interband_ε2": {"0.5 eV": 39, "0.75 eV": 42, "1 eV": 40, "1.25 eV": 40, "1.5 eV": 30, "2 eV": 16, "3 eV": 11, "5 eV": 13}, "plasmonic_quality_−ε1/ε2_at_633_nm": 0.11, "colour_CIELAB": {"L*": 75, "a*": 3, "b*": 1, "C*": 3}, "sunlight_absorbed_by_an_opaque_piece_percent": 44, "daylight_through_a_10_nm_film_percent": 29, "width_of_hyperbolic_range_eV": 0.0, "absorption_of_a_small_sphere_in_water_um2_per_um3": {"400 to 700 nm": 17, "700 to 1350 nm": 4.5}, "mean_interband_ε2_from_800_to_2500_nm": 38}, "structure": {"cell": {"a": 5.677, "c": 5.766}, "sites": [["Fe", "2a", 0, 0, 0], ["Co", "4c", 0, 0.5, 0], ["Ga", "8f", 0.25, 0.25, 0.25]], "relaxed_in": "r²SCAN", "starting_structure": "a calculated one from the Alexandria database"}, "ground_state": {"method": "r²SCAN", "program": "dft", "energy_above_hull_meV_per_atom": 78, "magnetic_order": "ferrimagnetic"}, "notes_on_the_results": {"notes": ["The DFT code found the electrons' ground state again for the spectrum, with its own PAW datasets, at the structure that an earlier build had relaxed. The spectrum's ε₁ includes, at each photon energy, the part from the empty bands above those that are summed, and from the atoms' cores where their datasets allow that.", "The free electrons' plasma energy is 2.94 eV (3.0 across c and 2.8 along c). The mean ε₁ first rises through zero at 0.52 eV, but with an ε₂ of 42 that is too damped to count as a plasmon. The lowest zero that is sharp, or has little loss, is the plasmon at 16.35 eV.", "Up to 8 eV, the mean ε₂ of the transitions between bands has a local peak of 13 at 6.0 eV. It is already over 1 at 0.3 eV, the lowest energy that is looked at, so no onset is given. A clear window, in which it stays under 1 just above the plasmon, is looked for only where the plasmon lies under 5 eV.", "At 633 nm, depending on the polarisation, it reflects 51% across c and 55% along c, a contrast of 4 points.", "The absorption of a small sphere of it in water has no strong, clear peak between 0.5 and 5 eV, but rises to 35 μm² per μm³ by 5 eV. The sphere's plasmon needs ε₁ near −3.5 and a small ε₂.", "From 2.76 eV to 3.20 eV, ε₁ is negative for one polarisation and positive for another, and that is the widest of several such stretches. But to count as hyperbolic it has to be larger in size than ε₂ in both, and no such range is 0.05 eV wide. Within that stretch it comes nearest at 2.92 eV, where ε is −0.69 + 12i across c and 0.81 + 14i along c."]}, "run_times": {"this_property": ["r²SCAN single point with independent-particle optics (7 atoms, 864 k-points, 47 empty bands, k·p interpolation between the k-points, spin-polarised): 32 s on 16 vCPUs (Intel Xeon)."]}}